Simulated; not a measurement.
{"formula": "C8H15NO6", "space_group": "P1", "property": "relaxed structure and formation energy", "method": {"name": "r²SCAN+rVV10", "program": "dft", "known_error": "On molecular and organic crystals with hydrogen in our tests, none with a Hubbard U, it put 14 formation energies 0.1 eV per atom below their measured enthalpies, and made volumes 5% too small, on average. Its competing phases and elements may have used any of our builds. Put on one zero, their energies agreed within 0.13 meV per atom in nine of ten, but about one magnetic run in fifty ended in another state."}, "notes": ["The hull is built from a list of measured and predicted phases of these elements, in the same method. Most of those were relaxed by a learned potential and then loosely by DFT, which in a few left the potential's cell as it was.", "The formation energy leaves out zero-point energy, which matters with so much hydrogen, and in our tests those of compounds rich in N–H bonds lay 0.06 to 0.19 eV per atom below their measured enthalpies.", "The cohesive energy is relative to free atoms, and not to free molecules.", "An organic compound can lie far above the hull and still keep, since its bonds change only over high barriers.", "The groups are judged by their atoms' distances, and leave out bonds to metals.", "A label such as C1 counts that element's sites, in the structure's order.", "The formation energy is relative to graphite, H₂ molecules, O₂ molecules and N₂ molecules.", "Our list of phases has no other structure of this formula, so none was compared.", "In a crystal of molecules, the gap in r²SCAN+rVV10 was typically 35 to 45% narrower than by G₀W₀ in our tests."], "values": {"formation_energy_eV_per_atom": -0.575, "energy_above_hull_meV_per_atom": 116, "cohesive_energy_eV_per_atom": 4.53, "band_gap_eV": 3.83, "gap_is_direct": false, "least_direct_gap_eV": 4.0, "density_g_per_cm3": 1.47, "volume_Å3_per_atom": 8.31, "magnetic_order": "none", "covalent_groups_of_non_metals_per_formula_unit": {"C6H14NO2": 1, "C2HO4": 1}, "dimensions_of_bonding": 0, "is_polar": true, "nearest_neighbours_Å": {"H–O": 1.01, "H–N": 1.03, "C–H": 1.09, "C–O": 1.22}, "neighbours": {"C1 and C11": "1 H at 1.09 to 1.10 Å, 1 N at 1.49 Å and 2 C at 1.52 to 1.53 Å", "C2, C6, C12 and C13": "3 H at 1.09 Å and 1 C at 1.52 to 1.53 Å", "C3, C4, C5, C8, C9 and C16": "2 O at 1.22 to 1.31 Å (125 to 126° apart) and 1 C at 1.52 to 1.55 Å", "C7 and C15": "2 H at 1.09 to 1.10 Å (107° apart) and 2 C at 1.52 to 1.53 Å (C–C–C 115°)", "C10 and C14": "1 H at 1.09 to 1.10 Å and 3 C at 1.52 to 1.53 Å", "H1, H2, H3, H4, H7, H8, H9, H10, H12, H13, H14, H15, H17, H19, H21, H22, H23, H24, H27 and H29": "1 C at 1.09 to 1.10 Å", "H5, H6, H11 and H30": "1 O at 1.01 to 1.03 Å, facing 1 O at 1.51 to 1.55 Å (O–H···O 166 to 179°)", "H16, H18, H20, H25, H26 and H28": "1 N at 1.03 to 1.04 Å, facing 1 O at 1.78 to 1.95 Å (N–H···O 146 to 171°)", "O1, O2, O4, O6, O9, O10, O11 and O12": "1 C at 1.22 to 1.26 Å", "O3, O5, O7 and O8": "1 H at 1.01 to 1.03 Å and 1 C at 1.31 Å", "N1 and N2": "3 H at 1.03 to 1.04 Å and 1 C at 1.49 Å"}, "lowest_mixture_of_other_formulas": [{"formula": "H2O", "space_group": "R-3", "share_of_atoms": 0.5, "formation_energy_eV_per_atom": -1.067, "structure_is_from": "the Materials Project"}, {"formula": "C", "share_of_atoms": 0.267}, {"formula": "NH3·H2O", "space_group": "Pbca", "share_of_atoms": 0.233, "formation_energy_eV_per_atom": -0.675}], "energy_above_that_mixture_meV_per_atom": 116}, "structure": {"cell": {"a": 5.612, "b": 9.651, "c": 9.497, "alpha": 88.55, "beta": 78.86, "gamma": 81.01}, "sites": [["C", "1a", 0, 0, 0], ["C", "1a", -0.0085, 0.1848, 0.7294], ["C", "1a", 0.1097, 0.8662, 0.0659], ["C", "1a", 0.2395, 0.3153, 0.3671], ["C", "1a", 0.2859, 0.3865, 0.0544], ["C", "1a", 0.4486, 0.4714, 0.7181], ["C", "1a", 0.4809, 0.6603, 0.5375], ["C", "1a", 0.4858, 0.8535, 0.3502], ["C", "1a", 0.5213, 0.4491, 0.0615], ["C", "1a", 0.6276, 0.5543, 0.6234], ["C", "1a", 0.6351, 0.7336, 0.4177], ["C", "1a", 0.6776, 0.0475, 0.6708], ["C", "1a", 0.7738, 0.6247, 0.7127], ["C", "1a", 0.7917, 0.097, 0.7903], ["C", "1a", 0.892, 0.9683, 0.8708], ["C", "1a", 1.0103, 0.2494, 0.356], ["H", "1a", 0.0368, 0.9027, 0.7967], ["H", "1a", 0.0681, 0.2281, 0.813], ["H", "1a", 0.1442, 0.0653, 0.9698], ["H", "1a", 0.1419, 0.1216, 0.6567], ["H", "1a", 0.229, 1.0108, 0.3978], ["H", "1a", 0.3515, 0.7031, 0.0228], ["H", "1a", 0.3139, 0.5415, 0.7933], ["H", "1a", 0.3478, 0.4181, 0.6539], ["H", "1a", 0.3698, 0.7415, 0.6109], ["H", "1a", 0.3546, 0.6082, 0.4909], ["H", "1a", 0.5876, 0.2717, 0.3658], ["H", "1a", 0.5453, 0.3919, 0.7796], ["H", "1a", 0.5346, -0.016, 0.7132], ["H", "1a", 0.6519, 0.7021, 0.7861], ["H", "1a", 0.5953, 0.1359, 0.6133], ["H", "1a", 0.6587, 0.6204, 0.2275], ["H", "1a", 0.646, 0.1621, 0.8648], ["H", "1a", 0.663, 0.0232, 0.1418], ["H", "1a", 0.7564, 0.4803, 0.5491], ["H", "1a", 0.7477, 0.1782, 0.0802], ["H", "1a", 0.7746, 0.7797, 0.4588], ["H", "1a", 0.7463, 0.9045, 0.9074], ["H", "1a", 0.8182, 0.9839, 0.5925], ["H", "1a", 0.8692, 0.5473, 0.777], ["H", "1a", 0.8316, 0.537, 0.338], ["H", "1a", 0.9159, 0.6769, 0.2441], ["H", "1a", 0.9137, 0.6778, 0.6462], ["H", "1a", 0.8804, 0.0857, 0.2051], ["H", "1a", 0.917, 0.2736, 0.6687], ["H", "1a", 0.9432, 0.4325, 0.0482], ["O", "1a", 0.0275, 0.1189, 0.3479], ["O", "1a", 0.0421, 0.8354, 0.1909], ["O", "1a", 0.0928, 0.4813, 0.051], ["O", "1a", 0.2296, 0.4422, 0.3688], ["O", "1a", 0.2797, 0.7899, 0.9735], ["O", "1a", 0.2884, 0.26, 0.0552], ["O", "1a", 0.3265, 0.9319, 0.4459], ["O", "1a", 0.4355, 0.2227, 0.3695], ["O", "1a", 0.5056, 0.5775, 0.0843], ["O", "1a", 0.5184, 0.8722, 0.2209], ["O", "1a", 0.7162, 0.3622, 0.0463], ["O", "1a", 0.8199, 0.3359, 0.3518], ["N", "1a", 0.7686, 0.6345, 0.3006], ["N", "1a", 0.8089, 0.0776, 0.113]], "relaxed_in": "r²SCAN+rVV10", "before_relaxation": {"source": "a measured one from the Crystallography Open Database", "space_group": "P1", "cell": {"a": 5.674, "b": 9.803, "c": 9.906, "alpha": 87.37, "beta": 80.36, "gamma": 79.65}, "sites": [["C", "1a", 0, 0, 0], ["C", "1a", 0.005, 0.1803, 0.733], ["C", "1a", 0.1072, 0.8644, 0.0661], ["C", "1a", 0.2164, 0.3189, 0.3669], ["C", "1a", 0.3035, 0.3832, 0.0483], ["C", "1a", 0.445, 0.4818, 0.7084], ["C", "1a", 0.4762, 0.6607, 0.5247], ["C", "1a", 0.4836, 0.8542, 0.3433], ["C", "1a", 0.5296, 0.4458, 0.0606], ["C", "1a", 0.6192, 0.5606, 0.6179], ["C", "1a", 0.628, 0.7339, 0.4129], ["C", "1a", 0.6992, 0.0497, 0.6703], ["C", "1a", 0.7507, 0.6356, 0.7043], ["C", "1a", 0.8093, 0.0979, 0.7877], ["C", "1a", 0.8987, 0.9707, 0.872], ["C", "1a", 0.9945, 0.2528, 0.3523], ["H", "1a", 0.0243, 0.91, 0.8134], ["H", "1a", 0.069, 0.2109, 0.8079], ["H", "1a", 0.1277, 0.056, 0.9734], ["H", "1a", 0.1328, 0.1233, 0.6741], ["H", "1a", 0.2477, 0.9946, 0.3928], ["H", "1a", 0.3181, 0.7143, 0.015], ["H", "1a", 0.3271, 0.5455, 0.7663], ["H", "1a", 0.364, 0.4345, 0.6523], ["H", "1a", 0.3658, 0.7306, 0.5814], ["H", "1a", 0.3785, 0.6094, 0.4818], ["H", "1a", 0.5305, 0.2688, 0.3648], ["H", "1a", 0.5335, 0.4154, 0.764], ["H", "1a", 0.5668, 0.0034, 0.7077], ["H", "1a", 0.6347, 0.7007, 0.7618], ["H", "1a", 0.6409, 0.1287, 0.6165], ["H", "1a", 0.6542, 0.6058, 0.2602], ["H", "1a", 0.6803, 0.1581, 0.8467], ["H", "1a", 0.693, 0.0245, 0.1303], ["H", "1a", 0.7396, 0.4941, 0.5604], ["H", "1a", 0.7428, 0.1558, 0.0684], ["H", "1a", 0.7488, 0.7701, 0.4545], ["H", "1a", 0.765, 0.921, 0.9003], ["H", "1a", 0.821, 0.987, 0.6135], ["H", "1a", 0.839, 0.5695, 0.7602], ["H", "1a", 0.8482, 0.5638, 0.3405], ["H", "1a", 0.8586, 0.679, 0.2433], ["H", "1a", 0.8617, 0.6841, 0.6455], ["H", "1a", 0.8724, 0.0922, 0.1764], ["H", "1a", 0.9382, 0.2594, 0.6821], ["H", "1a", 0.9902, 0.4384, 0.0463], ["O", "1a", 0.0241, 0.1258, 0.3335], ["O", "1a", 0.0368, 0.8315, 0.1825], ["O", "1a", 0.1059, 0.477, 0.0497], ["O", "1a", 0.1985, 0.4419, 0.376], ["O", "1a", 0.283, 0.7924, 0.9826], ["O", "1a", 0.3131, 0.2604, 0.041], ["O", "1a", 0.331, 0.9343, 0.433], ["O", "1a", 0.4164, 0.2283, 0.3635], ["O", "1a", 0.5067, 0.5704, 0.0899], ["O", "1a", 0.5121, 0.8741, 0.2215], ["O", "1a", 0.7266, 0.3621, 0.0413], ["O", "1a", 0.7994, 0.337, 0.3573], ["N", "1a", 0.7607, 0.6357, 0.3031], ["N", "1a", 0.8078, 0.0757, 0.1042]]}}, "measured": ["Measured at an unlisted temperature: a = 5.674 Å, b = 9.803 Å, c = 9.906 Å, α = 87.37°, β = 80.36° and γ = 79.65° (Acta Crystallographica E, 2003; COD 2202221). The relaxed volume is 6.7% smaller. In the measured cell, the relaxed fractional coordinates put every atom but H within 0.19 Å of its measured place, and every H within 0.38 Å. A measured place of H is often rough, above all where it was found with X-rays, which hardly see H and put it too near the atom that it is bonded to."], "notes_on_the_results": {"notes": ["DFT reaches this structure both by itself and after a learned potential has taken the relaxation's first steps. No distortion of lower symmetry was looked for, except any that an order of spins or orbitals brings, so the crystal may be unstable against one.", "Its volume ends 7% smaller than in the measured structure from which it began. The calculation leaves out thermal and zero-point expansion.", "The strongest bonds, judged by their lengths, form separate C₆H₁₄O₂N and C₂HO₄ groups, and the shortest contact between those is H–O at 1.51 Å. That joins two of one kind of part, and not parts of different kinds. Between atoms other than H it is O–O at 2.54 Å.", "No moments survive from a start with parallel spins.", "The band gap is indirect, from the zone-boundary point k = (0.5, 0.5, 0.5) to Γ. The least direct gap lies at the zone-boundary point k = (0.5, 0.5, 0.5). Here k is in the reciprocal axes of the conventional cell."]}, "run_times": {"relaxation_and_ground_state": ["The learned potential PET-MAD, first guess at the structure, which DFT may not use (60 atoms): 54 s on 4 vCPUs (AMD EPYC).", "r²SCAN+rVV10 single point, 2 runs (60 atoms, spin-polarised): 15 s (20 k-points) and 39 s (24 k-points) on 16 vCPUs.", "r²SCAN+rVV10 relaxation, 3 runs (60 atoms): from 27 s (84 k-points, 2 steps) to 46 s (12 k-points, 13 steps) on 16 vCPUs, summing to 1.7 min.", "r²SCAN+rVV10 single point with band energies, 2 runs (60 atoms, 24 k-points): 16 s (bands at 14 k-points) and 36 s (bands at 113 k-points) on 16 vCPUs (AMD EPYC).", "Together these used 59 vCPU-minutes."]}}